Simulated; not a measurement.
{"formula": "Nb2AlC", "space_group": "P6_3/mmc", "property": "dilute substitutional solute", "of": {"solute": "S"}, "method": {"name": "r²SCAN supercell, relaxed in a fixed cell and corrected for its strain", "program": "dft", "known_error": "In pure non-magnetic metals, plain r²SCAN missed 22 measured heats of solution by 0.13 eV on average and up to 0.5, 32 changes of volume by 0.6 Å³ and up to 3.8, with transition metals' the worst, and 18 bindings with a vacancy by 0.07 eV and up to 0.2, and all three heats at saturation were 0.3 to 0.7 eV too high; no compound was checked."}, "notes": ["One atom of S took the place of one of Al or C or Nb in a supercell of 72 atoms that repeats every 9.3 Å, and the atoms were relaxed in the fixed cell. Each of three unlike sites was calculated.", "Only the kinds of vacancy beside the solute were calculated, and the host's commonest may be another."], "structure": {"cell": {"a": 3.104, "c": 13.954}, "sites": [["Nb", "4f", "1/3", "2/3", 0.5894], ["Al", "2c", "1/3", "2/3", 0.25], ["C", "2a", 0, 0, 0]], "relaxed_in": "r²SCAN", "starting_structure": "a calculated one from the Materials Project"}, "values": {"replaces": "Al", "heat_of_solution_from_its_element_eV": 0.4, "chemical_potential_of_the_replaced_atom_for_that_heat_from_its_element_eV": -0.49, "heat_of_solution_at_saturation_eV": 2.34, "change_of_volume_Å3_per_solute_atom": -2.5, "strongest_binding_with_a_neighbouring_vacancy_that_is_not_rare_at_that_chemical_potential_eV": 0.8, "that_vacancy_is_of": "Al"}, "ground_state": {"method": "r²SCAN", "program": "dft", "energy_above_hull_meV_per_atom": 1, "magnetic_order": "none"}, "notes_on_the_results": {"notes": ["Its heat of solution on Al is 0.40 eV, counted from orthorhombic S₈ (space group Fddd). That is for the growth of the host that favours the solute most, with a chemical potential, counted from the element at 0 K, of −0.49 eV for Al, in equilibrium with solid NbAl₃ from the Materials Project, solid Nb₆C₅ from the Materials Project and solid Nb₃Al₂C from the Materials Project. The heat would be 0.44 eV on C and 3.19 eV on Nb, in the growth that favours each. At saturation the heat on Al is 2.34 eV, with chemical potentials, counted from the elements at 0 K, of −1.94 eV for S and −0.49 eV for Al, in equilibrium with solid NbAl₃ from the Materials Project, solid Nb₆C₅ from the Materials Project, solid Nb₃Al₂C from the Materials Project and solid Nb₃S₄ from the Materials Project. The higher the heat at saturation, the less dissolves.", "With the S on Al, relaxing moves the nearest atoms: 6 Nb by 0.11 Å inwards; 6 Al by 0.13 Å outwards. The S stays on the site, and as nearest neighbours has 6 Nb at 2.76 Å and 6 Al at 3.24 Å. By the cell's stress and the host's bulk modulus, each atom of S would shrink the crystal by 2.5 Å³, or 17% of a mean atom's volume. This state has no moments, and no run started with one on the solute.", "On C the S would change the volume by +10.0 Å³, and has 6 Nb at 2.32 Å. On Nb it would change the volume by +7.3 Å³, ends 1.66 Å off the site, and has 3 Al at 2.30 Å and 1 Nb at 2.69 Å.", "Its binding energy with a vacancy of Al at 3.10 Å is 0.80 eV, so they attract. There the S, which is on Al, moves 0.16 Å towards the empty site. With other neighbours it is 0.91 eV for Nb at 2.87 Å. Each is counted from the solute and the vacancy in cells of their own, with every cell corrected for its strain. A lone vacancy takes 2.76 eV on Al and 3.54 eV on Nb, in the growth for which the heat of solution is given. A kind that takes over 0.3 eV more than the cheapest is rare, and its binding doesn't count. No binding was calculated with the S on C, where its heat is within 0.1 eV of the lowest.", "No site between the atoms was calculated. Each cell was relaxed again after the S, or a lone vacancy's neighbour, had been pushed 0.3 Å off its place, so that no symmetry could hold it. That gained no more than 0.02 eV. A lower form may still have been missed. Zero-point motion and the entropy of vibrations are left out."]}, "run_times": {"this_property": ["Choice of a supercell: 4 s on 16 vCPUs (AMD EPYC).", "r²SCAN single point (8 atoms, 2,205 k-points): 12 s on 4 vCPUs (AMD EPYC).", "r²SCAN single point, 2 runs (8 atoms, 2,205 k-points): 15 to 16 s each on 4 vCPUs (AMD EPYC).", "r²SCAN single point, 14 runs: from 28 s (72 atoms, 18 k-points, spin-polarised) to 4.5 min (71 atoms, 245 k-points) on 16 vCPUs (AMD EPYC), summing to 21 min.", "r²SCAN relaxation in a fixed cell, 21 runs (18 k-points): from 17 s (72 atoms, 4 steps) to 71 s (72 atoms, 12 steps) on 16 vCPUs (AMD EPYC), summing to 15 min.", "Together these used 9.8 vCPU-hours.", "Its runs, timed or not, include those on the perfect crystal, but not any shared ones behind its elements' energies and its competing phases."]}}